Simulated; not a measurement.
{"formula": "Mg14VGa", "space_group": "Amm2", "property": "relaxed structure and formation energy", "method": {"name": "r²SCAN", "program": "dft", "known_error": "On magnetic metals in our tests, it missed measured formation enthalpies by 0.08 eV per atom and volumes by 2% on average. Its competing phases and elements may have used any of our builds. Put on one zero, their energies agreed within 0.13 meV per atom in nine of ten, but about one magnetic run in fifty ended in another state."}, "notes": ["A learned potential took the relaxation's first steps, and DFT finished it. No distortion of lower symmetry was looked for, except any that an order of spins or orbitals brings, so the crystal may be unstable against one.", "The hull is built from a list of measured and predicted phases of these elements, in the same method. Most of those were relaxed by a learned potential and then loosely by DFT, which in a few left the potential's cell as it was.", "In our tests the cohesive energies of 22 transition metals missed by 0.4 eV per atom on average, and a compound carries its elements' errors in proportion.", "The states at the Fermi level are averaged over about 0.1 eV.", "A label such as Mg1 counts that element's sites, in the structure's order.", "The formation energy is relative to hcp Mg, bcc V and α-Ga.", "The relaxed crystal is itself among the listed phases, one from the Materials Project.", "r²SCAN can give a metal moments that are too large, or that the real one lacks, and can choose the wrong order."], "caution": "Some of these results are doubtful; see the notes after them.", "values": {"formation_energy_eV_per_atom": 0.023, "energy_above_hull_meV_per_atom": 67, "cohesive_energy_eV_per_atom": 1.94, "band_gap_eV": 0.0, "states_at_fermi_level_per_eV_per_atom": 0.35, "unenhanced_sommerfeld_coefficient_mJ_per_K2_per_mol_of_atoms": 0.81, "density_g_per_cm3": 2.24, "volume_Å3_per_atom": 21.36, "magnetic_order": "antiferromagnetic", "kind_of_order_is_decided_in_this_method": true, "net_moment_μB_per_formula_unit": 0.0, "dimensions_of_bonding": 3, "is_polar": true, "nearest_neighbours_Å": {"Mg–V": 3.0, "Mg–Ga": 3.01, "Mg–Mg": 3.05}, "neighbours": {"Mg1, Mg2 and Mg5": "12 Mg at 3.10 to 3.20 Å [anticuboctahedron]", "Mg3": "1 Ga at 3.07 Å and 11 Mg at 3.08 to 3.16 Å [anticuboctahedron]", "Mg4": "1 V at 3.08 Å and 11 Mg at 3.08 to 3.18 Å [anticuboctahedron]", "Mg6": "8 Mg at 3.05 to 3.14 Å, 2 V at 3.09 and 3.18 Å and 2 Ga at 3.10 and 3.17 Å [anticuboctahedron]", "Mg7": "1 V at 3.00 Å, 1 Ga at 3.01 Å and 10 Mg at 3.05 to 3.20 Å [anticuboctahedron]", "V": "10 Mg at 3.00 to 3.18 Å and 2 Ga at 3.11 Å [anticuboctahedron]", "Ga": "10 Mg at 3.01 to 3.17 Å and 2 V at 3.11 Å [anticuboctahedron]"}, "lowest_mixture_of_other_formulas": [{"formula": "Mg", "share_of_atoms": 0.771}, {"formula": "Mg5Ga2", "space_group": "Ibam", "share_of_atoms": 0.146, "formation_energy_eV_per_atom": -0.142, "structure_is_from": "the Materials Project"}, {"formula": "V3Ga", "space_group": "Fm-3m", "share_of_atoms": 0.083, "formation_energy_eV_per_atom": -0.278, "structure_is_from": "our own calculations"}], "energy_above_that_mixture_meV_per_atom": 67}, "structure": {"cell": {"a": 10.102, "b": 6.221, "c": 10.878}, "sites": [["Mg", "2a", 0, 0, 0.0006], ["Mg", "2a", 0, 0, 0.5], ["Mg", "4c", 0.2531, 0, 0.1657], ["Mg", "4c", 0.2517, 0, 0.6646], ["Mg", "4d", 0, 0.2505, 0.7522], ["Mg", "4e", 0.5, 0.248, 0.7469], ["Mg", "8f", 0.2611, 0.2491, 0.4188], ["V", "2b", 0.5, 0, 0.5008], ["Ga", "2b", 0.5, 0, 0.0014]], "relaxed_in": "r²SCAN", "before_relaxation": {"source": "a calculated one from the Alexandria database", "space_group": "Amm2", "cell": {"a": 10.222, "b": 6.218, "c": 10.87}, "sites": [["Mg", "2a", 0, 0, 0], ["Mg", "2a", 0, 0, 0.4999], ["Mg", "4c", 0.253, 0, 0.166], ["Mg", "4c", 0.2541, 0, 0.6644], ["Mg", "4d", 0, 0.2499, 0.7515], ["Mg", "4e", 0.5, 0.2481, 0.7473], ["Mg", "8f", 0.2622, 0.2482, 0.419], ["V", "2b", 0.5, 0, 0.5012], ["Ga", "2b", 0.5, 0, 0.0002]]}}, "notes_on_the_results": {"notes": ["Another structure of this formula, one from the Materials Project in space group P-6m2, lies 3 meV per atom above the crystal, which counts as a tie, and has nearly the same volume."]}, "run_times": {"relaxation_and_ground_state": ["The learned potential PET-OMat, first guess at the structure, which DFT may not use (16 atoms): 7 s on 4 vCPUs (AMD EPYC).", "r²SCAN single point, 2 runs (16 atoms): 45 s (32 k-points, spin-polarised) and 50 s (128 k-points, light settings) on 4 vCPUs (Intel Xeon).", "r²SCAN single point, 10 runs (spin-polarised): from 32 s (16 atoms, 160 k-points, light settings) to 4.1 min (32 atoms, 396 k-points) on 16 vCPUs (Intel Xeon), summing to 11 min.", "r²SCAN relaxation, 3 runs (spin-polarised): from 48 s (16 atoms, 120 k-points, 4 steps) to 5.5 min (32 atoms, 396 k-points, 4 steps) on 16 vCPUs (Intel Xeon), summing to 7.9 min.", "r²SCAN single point with band energies (32 atoms, 396 k-points, bands at 128 k-points, spin-polarised): 9.4 min on 16 vCPUs (Intel Xeon).", "Together these used 7.8 vCPU-hours."]}}